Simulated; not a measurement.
{"series": "Competing phases: rutile TiO₂ with 1 M for Ti and 1 Sb for Ti in 8 formula units, in the lowest arrangement found, stress-free", "what_changes": "M", "about": "These values are gathered from the members' own records, and the series may have further members that aren't given here. A pair of members is compared in the methods that have both. The methods disagree on it if two put it in opposite orders, each by more than any stated margin, and it's otherwise too close to tell if one is within that margin. Signs are counted likewise. A percentage is null where the mean size is within the margin. Agreement between methods doesn't show that they're right.", "quantities": [{"quantity": "the anatase phase's energy over the rutile one's, in meV per formula unit", "methods_and_checks": ["DFT in VASP at 0 K, in small ordered cells, from structures that the learned potential PET-MAD proposed. Each functional has its own relaxations, but for HSE06, which is on the r²SCAN+rVV10 structures. Of the checks against measurements that bear on such cells, r²SCAN+rVV10 passed none and missed 1, as the members' records say. A doped cell is one arrangement in one shape of cell, either of which can decide the sign of a change. Every method here puts undoped anatase, brookite and α-PbO₂-type TiO₂ below rutile, though all three are measured to lie above it."], "members": [{"member": "Al", "r²SCAN+rVV10": 53.5, "PBEsol": -7.5, "LDA": 22.5, "HSE06": -29.7}, {"member": "Ga", "r²SCAN+rVV10": 71.8, "PBEsol": 5.9, "LDA": 37.4, "HSE06": -15.3}, {"member": "In", "r²SCAN+rVV10": 74.3, "PBEsol": 9.4, "LDA": 42.1, "HSE06": -15.9}, {"member": "La", "note": "As the cell repeats, its added Sb and La atoms form endless sheets of sites under 4.7 Å apart. The rutile cell is partly rebuilt, since its framework has 2 bonds that the ideal phase lacks. The functionals end in different forms of the rutile cell, whose framework's bonds number 48 in r²SCAN+rVV10, 44 in PBEsol and 48 in the LDA.", "r²SCAN+rVV10": -9.9, "PBEsol": -53.9, "LDA": -34.3, "HSE06": -94.4}, {"member": "Sc", "note": "As the cell repeats, its added Sb and Sc atoms form endless sheets of sites under 4.7 Å apart.", "r²SCAN+rVV10": 46.4, "PBEsol": -15.5, "LDA": 12.2, "HSE06": -37.7}, {"member": "Y", "note": "As the cell repeats, its added Sb and Y atoms form endless sheets of sites under 4.7 Å apart.", "r²SCAN+rVV10": 34.5, "PBEsol": -18.7, "LDA": 7.5, "HSE06": -53.9}], "agreement": {"margin": 1.5, "all methods": {"on_each_member's_sign": {"agree": 1, "disagree": 5}, "on_each_pair's_order": {"agree": 14, "disagree": 0, "too_close_to_tell": 1}}, "PBEsol against r²SCAN+rVV10": {"on_each_member's_sign": {"agree": 3, "disagree": 3}, "on_each_pair's_order": {"agree": 15, "disagree": 0}, "mean_difference": -58.5, "mean_absolute_difference_as_percent_of_the_mean_size": 120.8, "mean_absolute_difference_in_changes_between_members_as_percent_of_their_mean_size": 26.9}, "LDA against r²SCAN+rVV10": {"on_each_member's_sign": {"agree": 6, "disagree": 0}, "on_each_pair's_order": {"agree": 15, "disagree": 0}, "mean_difference": -30.5, "mean_absolute_difference_as_percent_of_the_mean_size": 63.1, "mean_absolute_difference_in_changes_between_members_as_percent_of_their_mean_size": 13.5}, "HSE06 against r²SCAN+rVV10": {"on_each_member's_sign": {"agree": 1, "disagree": 5}, "on_each_pair's_order": {"agree": 14, "disagree": 0, "too_close_to_tell": 1}, "mean_difference": -86.2, "mean_absolute_difference_as_percent_of_the_mean_size": 178.2, "mean_absolute_difference_in_changes_between_members_as_percent_of_their_mean_size": 9.4}}}, {"quantity": "the α-PbO₂-type phase's energy over the rutile one's, in meV per formula unit", "methods_and_checks": ["DFT in VASP at 0 K, in small ordered cells, from structures that the learned potential PET-MAD proposed. Each functional has its own relaxations, but for HSE06, which is on the r²SCAN+rVV10 structures. Of the checks against measurements that bear on such cells, r²SCAN+rVV10 passed none and missed 1, as the members' records say. A doped cell is one arrangement in one shape of cell, either of which can decide the sign of a change. Every method here puts undoped anatase, brookite and α-PbO₂-type TiO₂ below rutile, though all three are measured to lie above it."], "members": [{"member": "Al", "r²SCAN+rVV10": -5.2, "PBEsol": -3.2, "LDA": -12.7, "HSE06": 15.8}, {"member": "Ga", "r²SCAN+rVV10": -15.6, "PBEsol": -12.7, "LDA": -22.1, "HSE06": 5.3}, {"member": "In", "r²SCAN+rVV10": -35.9, "PBEsol": -28.5, "LDA": -37.3, "HSE06": -15.3}, {"member": "La", "note": "As the cell repeats, its added Sb and La atoms form endless sheets of sites under 4.7 Å apart. The rutile cell is partly rebuilt, since its framework has 2 bonds that the ideal phase lacks. The functionals end in different forms of the rutile cell, whose framework's bonds number 48 in r²SCAN+rVV10, 44 in PBEsol and 48 in the LDA. The α-PbO₂-type cell is partly rebuilt, since its framework has 4 bonds that the ideal phase lacks.", "r²SCAN+rVV10": -93.4, "PBEsol": -70.4, "LDA": -112.5, "HSE06": -40.8}, {"member": "Sc", "note": "As the cell repeats, its added Sb and Sc atoms form endless sheets of sites under 4.7 Å apart.", "r²SCAN+rVV10": -20.7, "PBEsol": -17.0, "LDA": -25.3, "HSE06": -0.6}, {"member": "Y", "note": "As the cell repeats, its added Sb and Y atoms form endless sheets of sites under 4.7 Å apart.", "r²SCAN+rVV10": -68.0, "PBEsol": -56.4, "LDA": -73.7, "HSE06": -39.5}], "agreement": {"margin": 1.5, "all methods": {"on_each_member's_sign": {"agree": 3, "disagree": 2, "too_close_to_tell": 1}, "on_each_pair's_order": {"agree": 14, "disagree": 0, "too_close_to_tell": 1}}, "PBEsol against r²SCAN+rVV10": {"on_each_member's_sign": {"agree": 6, "disagree": 0}, "on_each_pair's_order": {"agree": 15, "disagree": 0}, "mean_difference": 8.43, "mean_absolute_difference_as_percent_of_the_mean_size": 21.2, "mean_absolute_difference_in_changes_between_members_as_percent_of_their_mean_size": 22.0}, "LDA against r²SCAN+rVV10": {"on_each_member's_sign": {"agree": 6, "disagree": 0}, "on_each_pair's_order": {"agree": 15, "disagree": 0}, "mean_difference": -7.47, "mean_absolute_difference_as_percent_of_the_mean_size": 18.8, "mean_absolute_difference_in_changes_between_members_as_percent_of_their_mean_size": 16.0}, "HSE06 against r²SCAN+rVV10": {"on_each_member's_sign": {"agree": 3, "disagree": 2, "too_close_to_tell": 1}, "on_each_pair's_order": {"agree": 14, "disagree": 0, "too_close_to_tell": 1}, "mean_difference": 27.3, "mean_absolute_difference_as_percent_of_the_mean_size": 68.6, "mean_absolute_difference_in_changes_between_members_as_percent_of_their_mean_size": 30.4}}}]}